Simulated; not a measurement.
{"series": "Ions by the loss of X from Ga(NEtMe)X, in the gas", "what_changes": "the ligand X", "about": "These values are gathered from the members' own records, and the series may have further members that aren't given here. A pair of members is compared in the methods that have both. The methods disagree on it if two put it in opposite orders, each by more than any stated margin, and it's otherwise too close to tell if one is within that margin. Signs are counted likewise. A percentage is null where the mean size is within the margin. Agreement between methods doesn't show that they're right.", "quantities": [{"quantity": "the threshold at 0 K of dissociative attachment, with the electron on what is lost, in eV", "methods_and_checks": ["A threshold is the least energy that an electron has to bring for the parts at rest, with no barrier or resonance calculated, and a negative one means that the step gives out energy. Single points in PySCF, in a triple-zeta basis with diffuse functions (quadruple zeta for CCSD(T)), on ωB97X-D3(BJ) structures, with a shared spin–orbit shift and, unless the value is vertical, zero-point energy. A member may never have been made. Each ion has the lowest form that any start reached. Other isomers weren't searched for, and may lie lower. Thresholds of attachment aren't checked against measurements."], "members": [{"member": "e⁻ + GaH(NEtMe) → Ga(NEtMe) + H⁻ (X = H)", "ωB97M-V": 0.5, "PBE0-D3(BJ)": 0.71, "r²SCAN-D4": 0.77, "B2GP-PLYP-D3(BJ)": 0.73, "CCSD(T)": 0.57}, {"member": "e⁻ + GaCl(NEtMe) → Ga(NEtMe) + Cl⁻ (X = Cl)", "ωB97M-V": -1.15, "PBE0-D3(BJ)": -0.97, "r²SCAN-D4": -0.9, "B2GP-PLYP-D3(BJ)": -1.05, "CCSD(T)": -1.09}, {"member": "e⁻ + Ga(NEtMe)2 → Ga(NEtMe) + NEtMe⁻ (X = NEtMe, ethylmethylamido)", "ωB97M-V": 0.37, "PBE0-D3(BJ)": 0.48, "r²SCAN-D4": 0.51, "B2GP-PLYP-D3(BJ)": 0.49}], "agreement": {"margin": 0.05, "all methods": {"on_each_member's_sign": {"agree": 3, "disagree": 0}, "on_each_pair's_order": {"agree": 3, "disagree": 0}}, "PBE0-D3(BJ) against ωB97M-V": {"on_each_member's_sign": {"agree": 3, "disagree": 0}, "on_each_pair's_order": {"agree": 3, "disagree": 0}, "mean_difference": 0.167, "mean_absolute_difference_as_percent_of_the_mean_size": 24.8, "mean_absolute_difference_in_changes_between_members_as_percent_of_their_mean_size": 6.1}, "r²SCAN-D4 against ωB97M-V": {"on_each_member's_sign": {"agree": 3, "disagree": 0}, "on_each_pair's_order": {"agree": 3, "disagree": 0}, "mean_difference": 0.22, "mean_absolute_difference_as_percent_of_the_mean_size": 32.7, "mean_absolute_difference_in_changes_between_members_as_percent_of_their_mean_size": 7.9}, "B2GP-PLYP-D3(BJ) against ωB97M-V": {"on_each_member's_sign": {"agree": 3, "disagree": 0}, "on_each_pair's_order": {"agree": 3, "disagree": 0}, "mean_difference": 0.15, "mean_absolute_difference_as_percent_of_the_mean_size": 22.3, "mean_absolute_difference_in_changes_between_members_as_percent_of_their_mean_size": 7.9}, "CCSD(T) against ωB97M-V": {"on_each_member's_sign": {"agree": 2, "disagree": 0}, "on_each_pair's_order": {"agree": 1, "disagree": 0}, "mean_difference": 0.065, "mean_absolute_difference_as_percent_of_the_mean_size": 7.9, "mean_absolute_difference_in_changes_between_members_as_percent_of_their_mean_size": 0.6}}}, {"quantity": "the threshold at 0 K of dissociative ionisation, in eV", "methods_and_checks": ["A threshold is the least energy that an electron has to bring for the parts at rest, with no barrier or resonance calculated, and a negative one means that the step gives out energy. Single points in PySCF, in a triple-zeta basis with diffuse functions (quadruple zeta for CCSD(T)), on ωB97X-D3(BJ) structures, with a shared spin–orbit shift and, unless the value is vertical, zero-point energy. A member may never have been made. Each ion has the lowest form that any start reached. Other isomers weren't searched for, and may lie lower. The check that follows covers only the members that are marked as within it. On 16 measured thresholds of dissociative ionisation (of halomethanes, three hydrides and three carbonyls), ωB97M-V is off by a mean of 0.25 eV (2.1%), which passes the limit of 3% that was set beforehand, as do its trends."], "members": [{"member": "e⁻ + GaH(NEtMe) → Ga(NEtMe)⁺ + H + 2 e⁻ (X = H)", "ωB97M-V": 8.55, "PBE0-D3(BJ)": 8.5, "r²SCAN-D4": 8.69, "B2GP-PLYP-D3(BJ)": 8.59, "CCSD(T)": 8.74}, {"member": "e⁻ + GaCl(NEtMe) → Ga(NEtMe)⁺ + Cl + 2 e⁻ (X = Cl)", "ωB97M-V": 9.72, "PBE0-D3(BJ)": 9.75, "r²SCAN-D4": 9.91, "B2GP-PLYP-D3(BJ)": 9.81, "CCSD(T)": 9.88}, {"member": "e⁻ + Ga(NEtMe)2 → Ga(NEtMe)⁺ + NEtMe + 2 e⁻ (X = NEtMe, ethylmethylamido)", "ωB97M-V": 8.22, "PBE0-D3(BJ)": 8.18, "r²SCAN-D4": 8.25, "B2GP-PLYP-D3(BJ)": 8.41}], "agreement": {"margin": 0.05, "all methods": {"on_each_member's_sign": {"agree": 3, "disagree": 0}, "on_each_pair's_order": {"agree": 3, "disagree": 0}}, "PBE0-D3(BJ) against ωB97M-V": {"on_each_member's_sign": {"agree": 3, "disagree": 0}, "on_each_pair's_order": {"agree": 3, "disagree": 0}, "mean_difference": -0.02, "mean_absolute_difference_as_percent_of_the_mean_size": 0.5, "mean_absolute_difference_in_changes_between_members_as_percent_of_their_mean_size": 5.3}, "r²SCAN-D4 against ωB97M-V": {"on_each_member's_sign": {"agree": 3, "disagree": 0}, "on_each_pair's_order": {"agree": 3, "disagree": 0}, "mean_difference": 0.12, "mean_absolute_difference_as_percent_of_the_mean_size": 1.4, "mean_absolute_difference_in_changes_between_members_as_percent_of_their_mean_size": 10.7}, "B2GP-PLYP-D3(BJ) against ωB97M-V": {"on_each_member's_sign": {"agree": 3, "disagree": 0}, "on_each_pair's_order": {"agree": 3, "disagree": 0}, "mean_difference": 0.107, "mean_absolute_difference_as_percent_of_the_mean_size": 1.2, "mean_absolute_difference_in_changes_between_members_as_percent_of_their_mean_size": 10.0}, "CCSD(T) against ωB97M-V": {"on_each_member's_sign": {"agree": 2, "disagree": 0}, "on_each_pair's_order": {"agree": 1, "disagree": 0}, "mean_difference": 0.175, "mean_absolute_difference_as_percent_of_the_mean_size": 1.9, "mean_absolute_difference_in_changes_between_members_as_percent_of_their_mean_size": 2.6}}}]}